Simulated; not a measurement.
{"step": "MoO2(acac)2* → MoO2(CH3C(O)CHC(CH2)O)(acac)* + H*", "covered_by": "Al*, 9 in the cell, or 5.4 a nm²", "abbreviations": {"acac": "acetylacetonate, C5H7O2"}, "face": "Mo(321)", "about": "Part of a network of reactions for the thermal atomic layer deposition of Mo on itself. The slab was cut from the crystal at rev-vdW-DF2's lattice (a = 3.149 Å), and is 8.2 Å thick, with its lowest 45% of atoms held. It has narrow (110) terraces, between close-packed steps. In rev-vdW-DF2's tests of this slab with Cl, CO and an adatom, a finer k-mesh than the energies' moved an energy of adsorption by up to 0.02 eV (0.9%), a wider cell (where the site was the same) by 0.010 eV (0.5%), and more held layers by 0.007 eV (0.4%), where the percentages are of those energies' mean size.", "method": "Plane-wave PAW DFT in our DFT code. rev-vdW-DF2 made the structures and vibrations, from starts that learned potentials proposed, and r²SCAN+rVV10, optB88-vdW and RPBE are single points on those structures. optB88-vdW is close kin to rev-vdW-DF2, so their agreement shows little. RPBE has no dispersion, so it binds large fragments too weakly, to the slab and to each other. A star marks what is adsorbed. Energies are electronic, with no zero-point energy unless they say so. PET-MAD ran with D3 dispersion. The slab is Mo99, with its lowest 45 atoms held, in a cell of 1.67 nm² by 27.5 Å, with a dipole correction. Its k-mesh is 2×2 shifted for structures and 2×2 shifted for energies, which are extrapolated from a Gaussian smearing of 0.2 eV. Each energy had a search for lower electronic states. rev-vdW-DF2's also tested for a magnet, and the other methods have spin only where it found one. In a bond or a structure the slab's atoms are marked (s) and the layer's (l), and z is from the slab's highest atom under the layer alone. Atoms count as bonded within 1.22 times the sum of their covalent radii plus 0.1 Å, and hollows of different stacking aren't told apart. Wavenumbers are with the slab held still, so by the reduced mass the stretch of a bond to one of its atoms is too low, by up to about half where that atom is much the lighter. The layer is held still too, so the stretch of a heavy atom's bond to one of its light atoms can be several times too low. The layer serves as the surface. Its atoms stay near their places in the lowest arrangement found in which all touch the slab, and none of the slab's moves by over about 1.8 Å. Each energy is taken against that layer alone. Whatever the equation names is added to the whole layer. Whether such a layer would form, or last at a process's temperature, isn't tested here. Each reactant and product is at its lowest found, in a cell of its own with the whole layer.", "the_layer_alone_in_rev-vdW-DF2": {"copies_by_their_bonds": {"Al to 6 Mo": 9}, "contacts_of_bonding_length_between_copies": {"Al–Al": 9}}, "search": "The learned potential PET-MAD began 18 scans and 40 guesses with the bonds half made, and refined the lowest. DFT tried 1 of its lowest paths, and a lower one may exist. Moves between sites are taken to be faster than the step.", "known_errors": ["Against 15 barriers of small molecules on Ru, Rh, Ir and NiAl, derived from measurements (three are those of functionals that match molecular beams, one of them RPBE), the mean absolute error was 0.41 eV (46% of the mean size) in rev-vdW-DF2, 0.50 (55%) in r²SCAN+rVV10, 0.35 (39%) in optB88-vdW and 0.16 (18%) in RPBE. On average rev-vdW-DF2 put the 7 from the gas 0.56 eV (77%) too low, the 5 splittings on the surface 0.29 eV (31%) too low and the 3 recombinations 0.28 eV (22%) too high. In rev-vdW-DF2, 29 differences between them of over 0.2 eV (0.87 on average) were 58% off, and 86% had the right sign. So rev-vdW-DF2 missed our pass mark (0.2 eV and 25%, with differences under 50% off and 85% right in sign). RPBE met it. Trends between faces are barely tested. No measured case had a halogen, a precursor or a large ligand, or was on Mo or a silicide.", "In all 26 whole reactions that were checked against tabulated enthalpies (of metal halides, carbonyls and RuO₄), all four methods put the way from the gaseous precursor to the film too far uphill, by a mean 1.6 to 1.9 eV a molecule (47% to 57% of the mean size). Their spread doesn't show this error, and how it's shared among the steps is unknown.", "That check is of clean faces. Among spectators only two values were checked, water's binding among O on Ru and CO's barrier to burning among O on Rh (with 0.44 of a layer, against the measured 0.5), and the mean absolute error was 0.18 eV (20% of the mean size) in rev-vdW-DF2, 0.33 (37%) in r²SCAN+rVV10, 0.18 (21%) in optB88-vdW and 0.27 (30%) in RPBE. These are too few for a pass.", "A lower arrangement may exist. A fragment that is no step's reactant has seldom had such a start.", "Of 161 random states and tops on covered faces, a search twice as long from another seed found one lower by over 0.1 eV for 29 (18%), by 1.12 eV at most, and only a higher one for 25. It found one for 1 of the 2 that had none.", "In 14 random cases with no spin in the narrower cells, VASP's r²SCAN+rVV10 gave the saddles' heights over their two ends within 0.008 eV of this program's on average (1.0% of their mean size), and 0.04 eV at worst."], "outcome": "The top is a saddle that was converged on DFT's forces, with a negative curvature along its mode. DFT relaxations from its two sides gave the structures before and after it. Those could stop at 0.05 eV/Å, so either may be a shelf and no true minimum.", "top_above_the_reactants_eV": {"covered": {"rev-vdW-DF2": 0.16, "r²SCAN+rVV10": 0.17, "optB88-vdW": 0.19, "RPBE": 0.2, "range": "0.04 eV, 22% of their mean size (0.03 eV without RPBE)"}, "clean": {"rev-vdW-DF2": 0.59, "r²SCAN+rVV10": 0.5, "optB88-vdW": 0.62, "RPBE": 0.42}}, "top_above_the_free_molecule_eV": {"covered": {"rev-vdW-DF2": -5.93, "r²SCAN+rVV10": -6.64, "optB88-vdW": -5.96, "RPBE": -2.54, "range": "4.10 eV, 78% of their mean size (0.71 eV without RPBE)", "signs": "agree"}, "clean": {"rev-vdW-DF2": -6.58, "r²SCAN+rVV10": -7.5, "optB88-vdW": -6.35, "RPBE": -3.12}}, "rise_of_the_top_from_the_clean_face_eV": {"rev-vdW-DF2": 0.65, "r²SCAN+rVV10": 0.87, "optB88-vdW": 0.4, "RPBE": 0.58, "range": "0.47 eV, 75% of their mean size (0.47 eV without RPBE)", "signs": "agree"}, "rates": {"about": "By transition-state theory, at kT/h over the highest in free energy of the top and the two sides, with no tunnelling, diffusion or count of equivalent paths. Where two fragments meet, a constant is per site, and is to be multiplied by both coverages. The adsorbate's atoms vibrate harmonically on a rigid slab, with imaginary modes and those under 50 cm⁻¹ raised to that, which understates the entropy of what is loosely bound. They leave out the layer's own vibrations and the entropy of its arrangements. The products apart have no energy here, so no rise to them is counted.", "°C": [200, 300, 400], "forward": {"rev-vdW-DF2_zero_point_change_to_the_top_eV": -0.11, "rev-vdW-DF2_prefactor_over_the_top_at_300_°C_per_s": "7.0e+12", "log10_rate_constant_per_s": {"rev-vdW-DF2": [12.3, 12.4, 12.5], "r²SCAN+rVV10": [12.1, 12.3, 12.4], "optB88-vdW": [11.9, 12.1, 12.3], "RPBE": [11.8, 12.1, 12.2], "range": [0.5, 0.3, 0.3], "range_without_RPBE": [0.4, 0.3, 0.2]}}, "from_the_gas": {"about": "Of an ideal gas that is trapped at every collision, and then either leaves or takes this step, on 15 sites a nm².", "collisions_per_site_and_s_at_10_Pa": [4500.0, 4100.0, 3700.0], "log10_chance_per_collision": {"rev-vdW-DF2": [0.0, 0.0, 0.0], "r²SCAN+rVV10": [0.0, 0.0, 0.0], "optB88-vdW": [0.0, 0.0, 0.0], "RPBE": [0.0, 0.0, 0.0], "range": [0.0, 0.0, 0.0], "range_without_RPBE": [0.0, 0.0, 0.0]}}}, "in_rev-vdW-DF2": {"apart": {"MoO2(acac)2*": "Mo to 1 Al and 4 Mo; C to 1 Mo; H to 1 Mo; C to 2 Mo; O to 1 Mo (×2); C to 1 Al; O to 1 Al; O to 2 Al; O to 2 Al and 1 Mo"}, "along_the_path": {"before": {"eV_against_the_top_on_the_structures_mesh": -0.16, "parting_C2–H4_Å": 1.17, "bonded": "Mo to 1 Al and 4 Mo; C to 1 Mo; H to 1 Mo; C to 2 Mo; O to 1 Mo (×2); C to 1 Al; O to 1 Al; O to 2 Al; O to 2 Al and 1 Mo"}, "top": {"eV_against_the_top_on_the_structures_mesh": 0.0, "parting_C2–H4_Å": 1.49, "bonded": "Mo to 1 Al and 4 Mo; C to 1 Mo; H to 1 Mo; C to 2 Mo; O to 1 Mo (×2); C to 1 Al; O to 1 Al; O to 2 Al; O to 2 Al and 1 Mo"}, "after": {"eV_against_the_top_on_the_structures_mesh": -0.67, "parting_C2–H4_Å": 2.52, "bonded": "Mo to 1 Al and 4 Mo; C to 1 Mo; H to 3 Mo; O to 1 Mo (×2); C to 1 Al; O to 1 Al; O to 2 Al; O to 2 Al and 1 Mo"}}, "at_the_top": {"bonds_to_the_slab_Å": {"Mo1–Mo(s)": [2.64, 2.76, 2.9, 3.14], "Mo1–Al(l)": [2.83], "C2–Mo(s)": [2.38], "H4–Mo(s)": [1.82], "C6–Mo(s)": [2.44, 2.64], "O7–Mo(s)": [2.07], "C8–Al(l)": [2.23], "O15–Al(l)": [1.81], "O21–Mo(s)": [2.25], "O30–Al(l)": [1.8, 1.83], "O31–Al(l)": [1.87, 1.91], "O31–Mo(s)": [2.3]}, "own_bonds_Å": {"C2–C6": 1.45, "Mo1–O7": 2.1, "C6–O7": 1.39, "C6–C8": 1.49, "C8–C10": 1.4, "C10–C11": 1.5, "C10–O15": 1.32, "C16–C20": 1.49, "Mo1–O21": 2.11, "C20–O21": 1.31, "C20–C22": 1.39, "C22–C24": 1.41, "C24–C25": 1.5, "Mo1–O29": 2.11, "C24–O29": 1.28, "Mo1–O30": 2.15, "Mo1–O31": 2.13}, "bader_charge_e": -4.33, "bader_charges_e": {"Mo1": 1.39, "C2": -0.12, "C6": 0.3, "O7": -1.08, "C8": -0.35, "C10": 0.64, "C11": 0.02, "O15": -1.35, "C16": 0.0, "C20": 0.65, "O21": -1.17, "C22": -0.04, "C24": 0.77, "C25": 0.02, "O29": -1.12, "O30": -1.58, "O31": -1.54}, "work_function_eV": {"the_layer_alone": 4.58, "with_it": 3.65}, "moment_of_the_cell_μB": 0.24, "wavenumbers_cm-1": "931i 42 60 69 78 84 107 117 124 138 147 156 161 193 204 207 226 246 255 260 268 271 296 323 331 348 353 384 412 421 427 435 455 473 480 489 512 532 564 571 592 627 637 650 774 797 837 850 919 928 937 991 993 1003 1003 1009 1010 1036 1076 1131 1183 1209 1230 1255 1331 1342 1345 1348 1354 1392 1394 1412 1416 1418 1420 1421 1479 1493 1532 1683 2835 2924 2940 2951 2988 2993 3006 3036 3038 3049 3067 3072 3110", "structure_Å": "Mo1 0.00 0.00 1.68; C2 2.16 2.77 2.43; H3 2.71 3.47 3.07; H4 3.15 2.67 1.33; H5 2.34 1.72 2.70; C6 0.75 3.08 2.23; O7 -0.17 2.05 2.12; C8 0.16 4.30 2.86; H9 0.88 4.95 3.37; C10 -1.18 4.56 3.15; C11 -1.56 5.75 3.98; H12 -0.69 6.29 4.38; H13 -2.19 5.41 4.82; H14 -2.17 6.44 3.37; O15 -2.21 3.87 2.68; C16 -4.03 -0.70 3.32; H17 -4.59 0.23 3.11; H18 -4.38 -1.12 4.27; H19 -4.27 -1.41 2.50; C20 -2.56 -0.44 3.33; O21 -2.05 -0.03 2.20; C22 -1.82 -0.64 4.49; H23 -2.38 -0.96 5.37; C24 -0.43 -0.43 4.67; C25 0.17 -0.59 6.04; H26 0.93 -1.39 6.01; H27 -0.58 -0.83 6.81; H28 0.69 0.34 6.32; O29 0.39 -0.11 3.75; O30 0.13 -2.12 1.97; O31 2.09 -0.37 1.47; Mo(s) -0.70 -0.98 -0.81; Mo(s) 1.66 0.36 -0.67; Mo(s) -2.66 0.62 0.13; Mo(s) -0.33 2.06 0.06; Al(l) 1.72 -2.16 1.07; Mo(s) 2.00 3.46 0.16; Al(l) -0.11 5.16 0.82; Al(l) -2.65 3.64 0.94; Al(l) -0.80 -3.26 0.93; Al(l) 3.92 -0.47 0.92"}}, "doubts": ["Some of these results are doubtful; see the notes after them."], "notes_on_the_results": {"doubts": ["In rev-vdW-DF2 1 of 5 starts of MoO2(acac)2* on the clean face didn't stay as they were. The lowest of those became MoO(acac)2* + O*, 1.25 eV above the given state, which may be short-lived."]}, "run_times": ["a search for a fragment's layers with the learned potential PET-MAD (135 atoms): 2,510 s on 16 vCPUs (Intel Xeon).", "anneals by molecular dynamics, and relaxations with a learned potential, and not DFT (108 atoms): 92 s on one shared H100.", "relaxations with a learned potential, and not DFT (108 atoms): 2 s on one shared H100.", "rev-vdW-DF2 relaxation of a slab in our DFT code, 2 runs (108 atoms): 187 to 347 s each on 16 vCPUs (Intel Xeon).", "rev-vdW-DF2 single point on a slab in our DFT code, with a search for lower electronic states, 4 runs (108 to 139 atoms): 54 to 1,039 s each on 16 vCPUs (AMD EPYC, Intel Xeon).", "a search for a fragment's poses with the learned potential PET-MAD (139 atoms): 2,208 s on 16 vCPUs (Intel Xeon).", "a search for a step's saddles with the learned potential PET-MAD (139 atoms): 1,244 s on 16 vCPUs (Intel Xeon).", "rev-vdW-DF2 search for a saddle and its ends in our DFT code, with the learned potential PET-MAD choosing the steps (139 atoms): 3,613 s on 16 vCPUs (Intel Xeon).", "r²SCAN+rVV10 single point on a slab in our DFT code, with a search for lower electronic states, 2 runs (108 to 139 atoms): 547 to 4,880 s each on 16 vCPUs (Intel Xeon).", "optB88-vdW single point on a slab in our DFT code, with a search for lower electronic states, 2 runs (108 to 139 atoms): 81 to 1,408 s each on 16 vCPUs (AMD EPYC, Intel Xeon).", "RPBE single point on a slab in our DFT code, with a search for lower electronic states, 2 runs (108 to 139 atoms): 60 to 475 s each on 16 vCPUs (AMD EPYC, Intel Xeon).", "rev-vdW-DF2 force constants of an adsorbate by finite differences in our DFT code, 6 runs (139 atoms): 2,485 to 7,481 s each on 16 vCPUs (AMD EPYC, Intel Xeon)."]}